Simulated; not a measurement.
{"material": "amorphous Hf₃₃La₃₀Al₂₉Si₈ oxide", "family": "amorphous high-κ oxides", "design": {"base": "Hf", "second": "Al", "second_percent": 29, "third": "Si", "third_percent": 8, "fourth": "La", "fourth_percent": 30, "nitrogen": 0}, "nominal_atomic_percent": {"Al": 10.72, "Hf": 12.2, "La": 11.09, "O": 63.03, "Si": 2.96}, "method": "The learned potential PET-MAD-S 1.6 cooled 6 melts of about 100 atoms (starting temperature 3900 to 4500 K) at 86 to 99 K/ps, with its pressure corrected to DFT's, to 45% of their starting temperature, and then to 300 K in a few ps. r²SCAN+rVV10 then relaxed each glass's atoms and volume at 0 K. Springs kept the hot anions from pairing. So fast a quench leaves more disorder than a real glass has, and the composition may really crystallise or unmix. VASP then calculated the cells in r²SCAN+rVV10 at one k-point, without spin. A learned potential proposes how the ions follow a strain or a field, and directions in which it slides are pinned. That can leave one cell's modulus a fifth too high. The moduli are Voigt's averages, an upper bound. Neighbours are counted within 1.32 times the cation's usual distance to its three nearest anions, and their means are over the cations. The mean bond length averages each kind of bond's median. The formation energy is from the elements' crystals and molecules, with no correction. The electrons' responses are plain r²SCAN's. The spectrum is of independent electrons on a finer mesh, with the empty bands raised by HSE06's shift. Tauc's line is fitted where α is 30,000 to 200,000 per cm, and no gap is given where it ends well below the cells' lowest transitions. The index is at 633 nm, from ε∞ in a finite field, with that spectrum's dispersion.", "check_against_measurements": {"summary": "Against measurements on dense films and bulk glasses of oxides and oxynitrides, this method's mean error, and its root-mean-square error in a change, were: density 1% low and 5% (45 cases); Young's modulus 18% low and 21% (29 cases); index 1% high and 3% (34 cases); dielectric constant κ 3% low and 37% (76 cases); Tauc gap 13% low and 23% (31 cases, and 1 with no value). Over amorphous materials of all sorts, they were 1% high and 2% for 50 bond lengths, and 1% high and 13% for 53 coordination numbers. No formation energy or thermal conductivity was compared.", "properties": {"density": {"bar": "met", "least_change_taken_as_resolved": "12%"}, "Young's modulus": {"bar": "missed, with an error in a change of 21% (23% among films), against a bar of 11% and 64% for predicting no change", "least_change_taken_as_resolved": "26%"}, "refractive index": {"bar": "missed, with an error in a change of 4.1% among films, against a bar of 3.5% and 19% for predicting no change", "least_change_taken_as_resolved": "7%"}, "dielectric constant κ": {"bar": "missed, with an error in a change of 37% (45% among films), against a bar of 15% and 90% for predicting no change", "least_change_taken_as_resolved": "57%"}, "Tauc gap": {"bar": "missed, with an error in a change of 23%, against a bar of 9% and 39% for predicting no change", "least_change_taken_as_resolved": "26%"}, "mean bond length": {"bar": "missed, with an error in a change of 2.7% among films, against a bar of 2% and 22% for predicting no change", "least_change_taken_as_resolved": "4%"}, "mean coordination number": {"bar": "missed, with an error in a change of 13% (15% among films), against a bar of 10% and 69% for predicting no change", "least_change_taken_as_resolved": "17%"}}}, "known_limit": "In the comparison with measurements, five of nine films with much La or Zr had a calculated κ of 1.6 to 1.8 times the measured one, though two of LaLuO₃ had a third too little. So a rise in κ that comes from adding either may not be real.", "density_g_per_cm3": {"mean": 6.24, "standard_error": 0.065, "cells": 6}, "youngs_modulus_gpa": {"mean": 106.349, "standard_error": 2.795, "cells": 6}, "refractive_index": {"mean": 1.93, "standard_error": 0.007, "cells": 4}, "static_dielectric_constant": {"mean": 16.922, "standard_error": 0.289, "cells": 4}, "tauc_gap_ev": {"mean": 5.819, "standard_error": 0.05, "cells": 4}, "mean_coordination": {"mean": 5.758, "standard_error": 0.038, "cells": 6}, "mean_bond_length_angstrom": {"mean": 2.166, "standard_error": 0.006, "cells": 6}, "formation_energy_ev_per_atom": {"mean": -3.553, "standard_error": 0.009, "cells": 6}, "neighbours": {"Al": {"O": {"number": 4.215, "median_distance_angstrom": 1.777}}, "Hf": {"O": {"number": 6.027, "median_distance_angstrom": 2.086}}, "La": {"O": {"number": 7.418, "median_distance_angstrom": 2.531}}, "O": {"Al": {"number": 0.721, "median_distance_angstrom": 1.777}, "Hf": {"number": 1.158, "median_distance_angstrom": 2.086}, "La": {"number": 1.308, "median_distance_angstrom": 2.531}, "Si": {"number": 0.192, "median_distance_angstrom": 1.628}}, "Si": {"O": {"number": 4.056, "median_distance_angstrom": 1.628}}}, "spectrum": {"note": "Near and below the gap it includes the defect states that so fast a quench leaves.", "photon_energy_ev": [4.8, 5.3, 5.8, 6.3, 6.8, 7.3, 7.8, 8.3, 8.8], "epsilon_2": [0.0, 0.003, 0.041, 0.329, 1.249, 2.472, 3.316, 3.87, 4.132]}, "notes_on_the_results": {"remarks": ["HSE06's highest filled and lowest empty levels at Γ, which may be a defect's, lie 5.64, 5.02, 5.52, 5.48 eV apart in the cells. It puts the six levels on each side of the gap 1.24 eV further apart, on average, than r²SCAN does.", "Tauc's line is fitted to the cells' mean r²SCAN spectrum of independent electrons, raised by that much, where α is 30,000 to 200,000 cm⁻¹. α first reaches 10,000 cm⁻¹ at 5.95 eV and 100,000 cm⁻¹ at 6.60 eV.", "The cells' own indices are 1.923, 1.946, 1.916, 1.933, and those cells' mean density is 6.331 g/cm³."]}, "run_times": ["melt and quench on the learned potential PET-MAD-S 1.6, 6 runs (100 to 103 atoms): 5,113 to 9,048 s each on 4 vCPUs (AMD EPYC).", "r²SCAN+rVV10 relaxation in VASP, 6 runs (100 to 103 atoms): 342 to 4,093 s each on 16 vCPUs (AMD EPYC, Intel Xeon).", "r²SCAN response to a field in VASP, 4 runs (100 to 103 atoms): 1,158 to 3,073 s each on 16 vCPUs (AMD EPYC, Intel Xeon).", "r²SCAN+rVV10 force constants in VASP, 4 runs (100 to 103 atoms): 616 to 2,766 s each on 16 vCPUs (AMD EPYC, Intel Xeon).", "r²SCAN+rVV10 elastic constants in VASP, 6 runs (100 to 103 atoms): 1,207 to 3,903 s each on 16 vCPUs (AMD EPYC, Intel Xeon).", "HSE06 levels in VASP, 4 runs (100 to 103 atoms): 375 to 533 s each on 16 vCPUs (AMD EPYC).", "r²SCAN optical spectrum in VASP, 4 runs (100 to 103 atoms): 1,059 to 1,242 s each on 16 vCPUs (AMD EPYC)."]}